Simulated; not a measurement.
{"formula": "LaPdIn", "space_group": "P-62m", "property": "barrier to an atom's migration", "of": {"atom": "In", "mechanism": "interstitial", "path": "the easiest"}, "method": {"name": "a search for hops in the learned potential PET-MAD, which gave no path to be calculated in r²SCAN", "program": "UPET 0.3.1 and ASE 3.30", "known_error": "For self-interstitials in our tests, plain r²SCAN was within 0.06 eV of the measured barrier in four pure metals, and 0.8 eV above it in platinum."}, "notes": ["The search ran in the learned potential PET-MAD, in a supercell of 54 atoms that repeats every 11.4 Å, with the crystal's lattice held. The interstitial and its saddles were then relaxed again in a cell of 324 atoms (18.3 Å), whose energies are given.", "Within one search, any second potential only recalculates the energies, with no atom moved, and its figures aren't given here."], "values": {"barrier_eV": null}, "structure": {"cell": {"a": 7.789, "c": 4.147}, "sites": [["La", "3f", 0.4146, 0, 0], ["Pd", "1a", 0, 0, 0], ["Pd", "2d", "1/3", "2/3", 0.5], ["In", "3g", 0.7552, 0, 0.5]], "relaxed_in": "r²SCAN", "starting_structure": "a calculated one from the Open Quantum Materials Database"}, "ground_state": {"method": "r²SCAN", "program": "dft", "energy_above_hull_meV_per_atom": 0, "magnetic_order": "none"}, "notes_on_the_results": {"notes": ["No barrier is given, since in the learned potential PET-MAD the extra In takes a site of Pd and pushes that atom out, which would then move on in its place.", "The interstitial can rest in several forms. The lowest turned up only along one of the paths, and is at (0.33, 0.67, 0.50), with 1 Pd at 2.69 Å, 3 In at 3.09 to 3.14 Å and 6 La at 3.21 to 3.49 Å (1 atom of Pd has moved 2.7 Å). Form A, which is 0.09 eV higher, is at (0.00, 0.00, 0.00), with 1 Pd at 2.69 Å, 6 In at 2.93 to 3.13 Å and 3 La at 3.24 to 3.50 Å (1 atom of Pd has moved 2.6 Å). Form B, which is 0.39 eV higher, is at (0.33, 0.67, 0.50), with 1 Pd at 2.73 Å, 3 In at 3.00 to 3.04 Å and 6 La at 3.28 to 3.37 Å (2 atoms of Pd have moved up to 2.8 Å).", "Energies are counted from the interstitial's lowest form. The interstitial's lowest hops are one from form A to form A, in which 2 atoms move together, by 2.78 and 2.75 Å, with its saddle at 1.32 eV; one from form A to form A, of 4.15 Å along c, at 1.47 eV; one from form B to form B, of 4.49 Å along ⟨1 −1 0⟩, at 1.58 eV; one from form A to form B, in which 2 atoms move together, by 5.06 and 2.81 Å, at 1.59 eV; one from form A to form B, in which 2 atoms move together, by 3.01 and 2.78 Å, at 1.59 eV. Of 10 candidate hops, all were followed to a saddle.", "As the potential relaxes them, without DFT, the hops that it followed to a saddle cross the crystal along c at 1.32 eV, which fails a check and may be far off. That figure doesn't count as a value. Every barrier, place, length and energy here, but the perfect crystal's, comes from structures that the learned potential relaxed and DFT didn't."]}, "run_times": {"this_property": ["The learned potential PET-MAD, relaxations and nudged elastic bands for an interstitial's hops, then single points of the smaller cell in PET-OMat (55 atoms, at least 10 paths, minima and saddles relaxed again with 325 atoms): 2.1 h on 16 vCPUs (Intel Xeon)."]}}